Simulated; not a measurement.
{"material": "amorphous La₂Si₂O₇", "defect": "Ba in place of La", "method": "These results are calculated by density functional theory, in the hybrid HSE06 unless a key names another functional. The film is modelled by 6 periodic cells, with no surface, which were chosen from 8 for a low energy, a wide gap and few dangling bonds. First the learned potential PET-MAD-S 1.6 quenched them from the melt at about 70 K/ps, with springs to keep hot anions from pairing. r²SCAN then aged each by keeping whichever of over 100 local disturbances lowered it, and r²SCAN+rVV10 relaxed it to zero stress. Plain r²SCAN then relaxed its atoms once more. Each site is a random La atom of a cell. The film only relaxes about the defect, and isn't melted or annealed with it, so an impurity that was there during growth may be bonded otherwise. Our plane-wave PAW DFT code relaxed each charge at fixed volume and spin, first in r²SCAN (500 eV) from distorted starts and from the neighbouring charges' structures, and then in HSE06 (450 eV) from the best of those, at Γ. Spin–orbit coupling and zero-point motion are left out. Charged cells have Kumagai and Oba's correction, and vertical levels that of Gake et al., both in our own code, with the film's dielectric constants from perturbation theory in r²SCAN, at Γ in one to three of its cells.", "known_error": "In our tests, mostly on vacancies, H and main-group guests in oxides and nitrides, a site's thermodynamic level in HSE06 moved by 0.05 eV in VASP at the same structures (root mean square), by 0.2 in a cell four times as large, and by 0.2 with 60% more starts, which moved a mean of six sites by 0.1. Most hardly moved, and a few by 1 eV or more. Those starts moved HSE06's vertical levels by 0.4 eV, and formation energies in both HSE06 and r²SCAN by 0.2, apart from two sites in Si₃N₄. Where we compared them, HSE06's gaps of such cells lay from about 1.5 eV under measured ones (SiO₂ and AlN) to about 1 over (Nb₂O₅), so whether a level near an edge is in a real film's gap isn't settled.", "check_against_measurements": "In HSE06, eleven vertical levels in amorphous oxides were 0.9 eV from measured absorption, photoemission and detrapping energies (root mean square), which misses our bar of 0.6, though an absorption also has the attraction that these leave out. The error in a change was 1.2 eV, against 2.1 for predicting none. HSE06's thermodynamic levels in two silicate glasses failed against redox potentials in melts: under 80% of pairs were in order, and changes were worse than predicting none. A melt compensates each charge and these cells don't, and the errors follow the defect's charge, by about 1 eV for each unit.", "definitions": "A level is the Fermi level at which two relaxed charges are equal in energy, whatever barrier lies between them. A vertical level keeps the atoms of its first charge, and has no attraction between electron and hole. Each method's edges are its own highest filled and lowest empty levels of the same cell with nothing added. They can be tail states, and they and the film's own traps can lie on the miscoordinated atoms that a fast quench leaves. U is the level at which a charge gains an electron less that at which it loses one. It is given only at sites where every carrier is on or beside the defect, and the spin on the Ba changes in both steps with no bond between anions made or broken, so its mean needn't be the difference of the mean levels. A carrier counts as spread if under about half of it lies in a sphere of 15 atoms' volume. So small a cell can't hold a shallow, hydrogen-like state. A state with no unpaired electron is spin-restricted. Each method has its own state of each charge, which is the lowest that it found, except that one with a spread carrier has to be 0.7 eV lower to count, and one with a carrier trapped elsewhere 0.5 eV. Charges that weren't tried can be lower, as the film itself can trap further carriers. A bond is any contact within 0.45 Å of the covalent radii's sum that no third atom bridges at over 80°. Formation energies have the Fermi level at the method's own valence edge, and exchange atoms with bcc Ba and double hcp La. They leave out what the glass itself gained, where undoing the defect shows a gain. If the Ba held all the change, its formal valence would be the charge plus 3. An atom's spin or share is that in its Voronoi cell.", "charges_tried": ["0", "−1"], "site": "6 of 6", "place_angstrom": [3.38, 5.8, 7.99], "bonds_of_the_La_that_was_there_in_r2scan": "O at 2.27, O at 2.43, O at 2.44, O at 2.45, O at 2.56, O at 2.67 Å", "the_host_cells_atoms_by_number_of_bonds_in_r2scan": {"La": {"6": 3, "7": 9, "8": 8}, "O": {"2": 5, "3": 45, "4": 20}, "Si": {"4": 20}}, "structure_before_relaxing_made_from_the_r2scan_host": {"lattice_angstrom": [[11.977, -0.311, 0.285], [-0.309, 11.547, -0.32], [0.277, -0.315, 11.584]], "positions_angstrom": {"La1": [6.48, 7.74, 9.42], "La2": [6.66, 2.02, 5.07], "La3": [6.73, 9.96, 1.28], "La4": [5.47, 8.17, 4.59], "La5": [9.79, 0.38, -0.18], "La6": [0.75, 9.2, 0.28], "La7": [9.28, 1.43, 8.03], "La8": [9.36, 7.27, 3.29], "La9": [0.95, -0.21, 9.03], "La10": [10.35, 4.17, 1.32], "La11": [0.18, 10.12, 3.99], "La12": [4.55, 1.27, 8.06], "La13": [1.19, 6.81, 2.99], "La14": [9.71, 8.81, 7.21], "La15": [10.14, 1.26, 3.69], "La16": [2.3, 3.26, 2.92], "La17": [10.43, 4.46, 5.61], "La18": [10.85, 5.68, 9.47], "La19": [4.13, 1.22, 0.53], "O20": [10.9, 0.72, 9.35], "O21": [4.3, 6.11, 5.93], "O22": [7.11, 6.42, 4.7], "O23": [6.88, 0.84, 7.22], "O24": [5.88, 3.31, 6.88], "O25": [1.76, 9.28, 9.64], "O26": [8.2, 0.31, 10.0], "O27": [4.76, 9.42, 2.6], "O28": [12.27, -0.19, 2.82], "O29": [6.24, 9.87, 10.7], "O30": [9.47, 3.77, 10.65], "O31": [1.03, 2.46, 6.84], "O32": [11.06, 7.54, 11.03], "O33": [10.6, 5.21, 3.43], "O34": [10.61, 9.65, 9.42], "O35": [6.36, 10.16, 8.28], "O36": [7.37, 7.7, 7.06], "O37": [9.0, 10.79, 2.36], "O38": [4.6, 4.47, 3.8], "O39": [3.07, 10.6, 7.9], "O40": [2.05, 1.42, 4.75], "O41": [12.03, 2.73, 4.66], "O42": [4.12, 8.09, 8.87], "O43": [1.0, 4.77, 1.53], "O44": [1.9, 1.77, 1.2], "O45": [6.54, 0.85, 1.4], "O46": [1.96, 8.95, 2.43], "O47": [4.11, 1.54, 3.18], "O48": [1.06, 5.03, 7.97], "O49": [8.48, 10.72, 6.93], "O50": [2.17, 5.01, 4.57], "O51": [11.52, 7.1, 7.72], "O52": [6.55, 3.22, 2.64], "O53": [7.26, 5.24, 10.86], "O54": [7.47, 9.0, 3.43], "O55": [11.27, 1.8, 1.48], "O56": [9.02, 2.71, 5.3], "O57": [3.42, 3.42, 8.47], "O58": [4.2, 3.59, 1.38], "O59": [4.5, 0.99, 5.71], "O60": [8.79, 9.69, -0.13], "O61": [8.8, 2.25, 1.72], "O62": [9.44, 6.7, 5.76], "O63": [9.03, 7.57, 9.39], "O64": [5.59, 0.6, 10.04], "O65": [7.43, 3.43, 8.99], "O66": [1.95, 6.67, 11.94], "O67": [12.51, -0.58, 11.76], "O68": [2.17, 8.09, 7.31], "O69": [0.2, 9.83, 6.65], "O70": [2.98, 1.52, 10.12], "O71": [0.68, 7.87, 5.06], "O72": [5.75, 5.52, 8.5], "O73": [10.85, 3.44, 7.93], "O74": [9.69, 9.52, 4.64], "O75": [3.6, 6.93, 3.56], "O76": [2.86, 10.77, 3.8], "O77": [0.92, 2.81, 9.33], "O78": [5.92, 5.64, 1.75], "O79": [5.99, 10.03, 5.71], "O80": [2.6, 4.29, 10.76], "O81": [3.07, 10.71, 0.98], "O82": [12.04, 4.78, 11.23], "O83": [7.89, 5.05, 6.98], "O84": [8.52, 6.01, 1.39], "O85": [11.41, 8.09, 2.69], "O86": [8.15, 0.09, 4.7], "O87": [11.52, 0.4, 5.7], "O88": [6.63, 7.78, 0.38], "O89": [7.19, 2.75, 11.6], "Si90": [0.62, 1.9, 5.38], "Si91": [2.9, 9.1, 8.48], "Si92": [7.22, 2.29, 1.43], "Si93": [6.64, 4.35, 7.83], "Si94": [7.87, 3.77, 10.53], "Si95": [0.68, 8.25, 6.63], "Si96": [6.78, -0.47, 9.98], "Si97": [7.84, 6.48, 6.12], "Si98": [3.25, 9.93, 2.38], "Si99": [8.46, 10.24, 3.81], "Si100": [5.3, 4.27, 2.32], "Si101": [7.05, 6.28, 0.76], "Si102": [0.5, 1.01, 1.19], "Si103": [1.53, 5.15, 11.66], "Si104": [9.93, 8.52, 10.4], "Si105": [0.46, 3.54, 7.94], "Si106": [3.66, 5.65, 4.53], "Si107": [6.85, 10.77, 6.81], "Si108": [3.55, 0.76, 4.46], "Si109": [2.51, 3.01, 9.75], "Ba110": [3.38, 5.8, 7.99]}}, "gap_in_hse06_ev": 5.77, "gap_in_r2scan_ev": 4.46, "levels": [{"charges": "0/−1", "above_valence_edge_in_hse06_ev": 1.2, "below_conduction_edge_in_hse06_ev": 4.57, "above_valence_edge_in_r2scan_ev": 0.42, "notes_on_hse06": ["Here a carrier lies mainly on the film's atoms beyond the defect's first neighbours at charge 0, in a trap that the film has anyway or that the defect made."]}], "states_in_hse06": [{"charge": "0", "unpaired_electrons": 1, "carriers": "some trapped elsewhere in the film", "lowest_of_the_charges_tried_at_fermi_levels": "below 1.20 eV", "formation_energy_in_r2scan_ev": 3.79, "bonds_of_the_added_Ba": "O at 2.51, O at 2.60, O at 2.63, O at 2.67, O at 2.77, O at 2.79 Å", "atoms_with_most_spin": [{"atom": "O20", "spin": 0.88, "from_the_added_atom_angstrom": 6.6, "bonds": "La at 2.46, La at 2.46, La at 2.51 Å"}], "other_minima": [{"uncorrected_energy_over_this_in_hse06_ev": 0.7, "unpaired_electrons": 1}, {"uncorrected_energy_over_this_in_hse06_ev": 0.74, "unpaired_electrons": 1, "carriers": "on or beside the defect"}], "unpaired_electrons_tried_in_either_method": [1], "starts": {"HSE06": 3, "r²SCAN": 9}, "largest_force_ev_per_angstrom": 0.02, "relaxed_positions_of_atoms_that_moved_over_0.15_angstrom": {"La5": [9.71, 0.32, 0.06], "La7": [9.08, 1.46, 7.96], "La9": [1.05, -0.27, 9.15], "O21": [4.47, 6.22, 5.78], "O33": [10.43, 5.11, 3.47], "O34": [10.55, 9.79, 9.42], "O42": [4.2, 8.25, 8.89], "O48": [0.77, 4.97, 8.04], "O56": [8.97, 2.6, 5.43], "O57": [3.3, 3.23, 8.52], "O70": [2.84, 1.39, 10.2], "O73": [10.71, 3.23, 7.92], "O77": [0.78, 2.68, 9.35], "O80": [2.46, 4.14, 10.82], "Si105": [0.32, 3.44, 7.97], "Si109": [2.38, 2.88, 9.78]}}, {"charge": "−1", "unpaired_electrons": 0, "lowest_of_the_charges_tried_at_fermi_levels": "above 1.20 eV", "formation_energy_in_r2scan_ev": 4.21, "correction_included_in_hse06_ev": 0.14, "bonds_of_the_added_Ba": "O at 2.51, O at 2.60, O at 2.63, O at 2.64, O at 2.77, O at 2.79 Å", "unpaired_electrons_tried_in_either_method": [0], "starts": {"HSE06": 1, "r²SCAN": 7}, "largest_force_ev_per_angstrom": 0.027, "relaxed_positions_of_atoms_that_moved_over_0.15_angstrom": {"O21": [4.45, 6.25, 5.77], "O42": [4.18, 8.3, 8.9], "O48": [0.82, 4.98, 7.98], "O57": [3.36, 3.27, 8.47], "O68": [2.2, 8.26, 7.29], "O73": [10.73, 3.3, 7.9]}}]}